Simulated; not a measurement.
{"reaction": "BCl2(OH) → BCl(OH) + Cl", "what": "Loss of Cl from dichloro(hydroxy)borane as a radical, in the gas", "ligands": {"OH": "hydroxo"}, "about": "Each species is calculated as one uncharged molecule in vacuum, in its lowest form found, whatever its form in a real solid, liquid or vapour. Molecules are chosen to fill series, and some have never been made.", "series": ["Loss of Cl from MCl2(OH) as a radical, in the gas", "Loss of X from B(OH)X2 as a radical, in the gas", "Loss of Cl from BCl2Z as a radical, in the gas", "Loss of Cl from BClₙ(OH)₃₋ₙ as a radical, in the gas"], "method": {"program": "The DFT code, in Gaussian basis sets, with all electrons and scalar relativity (X2C).", "structures": "Shapes, conformers and spins were searched with the learned potential OrbMol-v2. The lowest few of each spin were then relaxed in PBE0-D3(BJ), which also gave the harmonic vibrations. That used x2c-TZVPPall on C and H, and the energies' basis on other atoms.", "energies": "Single points on those structures, each with a search for lower electronic states, in x2c-TZVPPall (quadruple zeta from K on) with added diffuse functions, and with no counterpoise correction. Open shells are unrestricted, and so is a singlet where that lowers it. Each species has the spin that is lowest in ωB97M-V, which is the main method. ωB97M(2) is a double hybrid.", "CCSD(T)": "On restricted Hartree–Fock orbitals, in x2c-TZVPPall, plus MP2's change on going to x2c-QZVPPall with added diffuse functions. Hf to Hg instead have cc-pwCVTZ-PP and cc-pwCVQZ-PP, with core potentials. The valence is correlated, with any shells just under it, and the rest is frozen. It isn't extrapolated to a complete basis.", "thermal_terms": "An ideal gas at 1 bar, of rigid rotors with PBE0-D3(BJ)'s unscaled harmonic vibrations. The entropy of modes under about 100 cm⁻¹ is damped by Grimme's formula. Only one conformer counts, so entropies and free energies of floppy molecules are rough. All the methods share these terms, and the spin–orbit shift.", "charges_and_bond_orders": "Intrinsic charges and spin populations come from the DFT code's own form of intrinsic atomic orbitals, and bond orders are Wiberg–Mayer indices in similar orbitals.", "spin_orbit_coupling": "Only degenerate radicals' first-order lowering is counted, from their PBE0 orbitals, or for a free atom from the DFT code's built-in PBE atom."}, "check_against_measurements": "This reaction counts as unchecked, as the check had too few cases like it. On 36 measured main-group bond enthalpies (nearly all to H, halogens or alkyls, and none of them to Ga or In), ωB97M-V is off by a mean of 10 kJ/mol (3.1%), and passes the marks that were set beforehand.", "check_of_the_search": "Of 139 random reactions that were searched again, with 2.5 times the effort and other random starts, 0 of 263 species and 2 of 32 saddles came out over 4 kJ/mol lower. The largest fall in a barrier was 41 kJ/mol (13%). The reaction enthalpies moved by a mean of 0.1 kJ/mol (0.04%). That leaves out 1 whose repeat hadn't ended.", "products_less_reactants": {"enthalpy_at_298_K_kJ_per_mol": {"ωB97M-V": 509.3, "PBE0-D3(BJ)": 494.6, "r²SCAN-D4": 488.8, "ωB97M(2)": 503.1, "CCSD(T)": 495.1}, "agreement": "The 5 values agree on its sign. They span 20 kJ/mol, or 4% of ωB97M-V's.", "its_parts_kJ_per_mol": {"ωB97M-V electronic energy": 518.2, "spin–orbit shift": -3.7, "PBE0-D3(BJ) zero-point energy": -9.4, "heating to 298 K": 4.1}, "PBE0-D3(BJ)_entropy_at_298_K_J_per_mol_K": 137, "ωB97M-V_Gibbs_energy_at_1_bar_kJ_per_mol": {"298 K": 469, "500 K": 441, "700 K": 413}, "D3(BJ)_dispersion's_part_of_PBE0's_value_kJ_per_mol": 4.5}, "the_broken_bond_in_PBE0-D3(BJ)": {"ligand": "Cl", "distances_Å": {"B–Cl": 1.761}, "bond_order": 1.14, "relaxed_force_constant_N_per_m": 332, "ligand's_intrinsic_charge_e": -0.12, "ligand's_Bader_charge_e": -0.72, "electronic_energy_to_part_the_unrelaxed_fragments_kJ_per_mol": 504, "their_relaxation_afterwards_kJ_per_mol": {"the rest": -1, "the ligand": 0}}, "ceilings_on_the_rate": {"method": "A rough ceiling, as no path was searched: the equilibrium constant, times the rate at which the two products would rejoin if every collision of hard spheres 5 Å across did so, and at most kT/h. A barrier to rejoining, a change of spin or the need to line up makes the real rate lower, perhaps by powers of ten. It's the forward rate alone, in the high-pressure limit, so a small molecule at a reactor's pressure can be far slower, and a surface far faster. The rates aren't checked against measurements, and an error of 10 kJ/mol changes one 8-fold at 300 °C. The methods share their entropies, whose error can be tenfold too, and isn't in the spread.", "200 °C": {"log10_of_the_rate_per_s": {"ωB97M-V": -39.2, "PBE0-D3(BJ)": -37.5, "r²SCAN-D4": -36.9, "ωB97M(2)": -38.5, "CCSD(T)": -37.6}, "spread_across_methods_in_powers_of_ten": 2.3, "in_ωB97M-V": {"set_by": "the products' parting", "ΔH_kJ_per_mol": 510, "log10_of_the_prefactor_of_exp(−ΔH/RT)_per_s": 17.1}}, "300 °C": {"log10_of_the_rate_per_s": {"ωB97M-V": -29.4, "PBE0-D3(BJ)": -28.0, "r²SCAN-D4": -27.5, "ωB97M(2)": -28.8, "CCSD(T)": -28.1}, "spread_across_methods_in_powers_of_ten": 1.9, "in_ωB97M-V": {"set_by": "the products' parting", "ΔH_kJ_per_mol": 510, "log10_of_the_prefactor_of_exp(−ΔH/RT)_per_s": 17.1}}, "400 °C": {"log10_of_the_rate_per_s": {"ωB97M-V": -22.5, "PBE0-D3(BJ)": -21.4, "r²SCAN-D4": -20.9, "ωB97M(2)": -22.0, "CCSD(T)": -21.4}, "spread_across_methods_in_powers_of_ten": 1.6, "in_ωB97M-V": {"set_by": "the products' parting", "ΔH_kJ_per_mol": 510, "log10_of_the_prefactor_of_exp(−ΔH/RT)_per_s": 17.1}}}, "species": [{"species": "BCl2(OH)", "name": "dichloro(hydroxy)borane", "formula": "HBCl2O", "spin": "singlet", "starts_relaxed": {"by the learned potential": 24, "by DFT, until clearly higher": 3}, "in_PBE0-D3(BJ)": {"bonds_to_the_centre": [{"ligand": "Cl", "count": 1, "distances_Å": {"B–Cl": 1.745}, "bond_order": 1.16, "relaxed_force_constant_N_per_m": 361, "ligand's_intrinsic_charge_e": -0.09}, {"ligand": "Cl", "count": 1, "distances_Å": {"B–Cl": 1.761}, "bond_order": 1.14, "relaxed_force_constant_N_per_m": 332, "ligand's_intrinsic_charge_e": -0.12}, {"ligand": "OH", "count": 1, "distances_Å": {"B–O": 1.341}, "bond_order": 1.2, "relaxed_force_constant_N_per_m": 681, "ligand's_intrinsic_charge_e": -0.16}], "angles_degrees": {"Cl–B–Cl": [120], "Cl–B–O": [119, 121]}, "centre's_charge_e": {"intrinsic": 0.37, "Bader": 2.19}, "dipole_moment_D": 1.74, "highest_filled_level_eV": -9.11, "orbital_gap_eV": 8.61, "zero_point_energy_kJ_per_mol": 57.0, "entropy_at_298_K_J_per_mol_K": 296, "strongest_harmonic_infrared_bands_[cm⁻¹,km/mol]": [[583, 114], [866, 240], [1131, 384], [1378, 293], [3886, 105]], "atoms_Å": "B 0.000 0.000 0.000; Cl 0.398 -1.693 -0.143; Cl -0.412 0.927 -1.440; O 0.016 0.567 1.215; H -0.214 1.499 1.204"}}, {"species": "BCl(OH)", "name": "chloro(hydroxo)boron", "formula": "HBClO", "spin": "doublet", "⟨S²⟩_in_ωB97M-V": 0.752, "starts_relaxed": {"by the learned potential": 24, "by DFT, until clearly higher": 4}, "in_PBE0-D3(BJ)": {"bonds_to_the_centre": [{"ligand": "Cl", "count": 1, "distances_Å": {"B–Cl": 1.739}, "bond_order": 1.27, "relaxed_force_constant_N_per_m": 344, "ligand's_intrinsic_charge_e": -0.07}, {"ligand": "OH", "count": 1, "distances_Å": {"B–O": 1.335}, "bond_order": 1.3, "relaxed_force_constant_N_per_m": 689, "ligand's_intrinsic_charge_e": -0.15}], "angles_degrees": {"Cl–B–O": [122]}, "centre's_charge_e": {"intrinsic": 0.22, "Bader": 1.52}, "centre's_intrinsic_spin_population": 0.88, "dipole_moment_D": 2.01, "highest_filled_level_eV": -6.21, "orbital_gap_eV": 4.43, "zero_point_energy_kJ_per_mol": 47.6, "entropy_at_298_K_J_per_mol_K": 267, "strongest_harmonic_infrared_bands_[cm⁻¹,km/mol]": [[531, 86], [744, 140], [1044, 133], [1374, 314], [3898, 169]], "atoms_Å": "B 0.000 0.000 0.000; Cl -0.769 -1.068 -1.138; O -0.124 -0.158 1.319; H 0.351 0.499 1.832"}}, {"species": "Cl", "name": "chlorine atom", "formula": "Cl", "smiles": "[Cl]", "spin": "doublet", "⟨S²⟩_in_ωB97M-V": 0.752}], "run_times": ["search over shapes, conformers and spins, with the learned potential OrbMol-v2, 2 runs (4 to 5 atoms): 15 to 16 s each on 4 vCPUs (AMD EPYC).", "PBE0-D3(BJ) relaxations and vibrations, in the DFT code, 3 runs (1 to 5 atoms): 5 to 59 s each on 4 vCPUs (AMD EPYC, Intel Xeon).", "single points in four functionals, with PBE0's charges and bond orders, in the DFT code, 3 runs (1 to 5 atoms): 7 to 24 s each on 4 vCPUs (AMD EPYC, Intel Xeon).", "CCSD(T) in a triple-zeta basis, and MP2 in a quadruple-zeta one, in the DFT code (5 atoms): 8 s on 8 vCPUs (AMD EPYC).", "CCSD(T) in a triple-zeta basis, and MP2 in a quadruple-zeta one, in the DFT code, 2 runs (1 to 4 atoms): 4 to 9 s each on 4 vCPUs (AMD EPYC).", "PBE0-D3(BJ) single points of the two unrelaxed fragments, in the DFT code (4 atoms): 3 s on 4 vCPUs (AMD EPYC)."]}